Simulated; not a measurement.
{"formula": "La2PdPtO6", "space_group": "C2/m", "property": "relaxed structure and formation energy", "method": {"name": "r²SCAN", "program": "our DFT code", "known_error": "On oxides and halides in our tests, it missed measured formation enthalpies by 0.07 eV per atom and volumes by 1% on average. Its competing phases and elements may have used one too. Put on one zero, their energies agreed within 0.13 meV per atom in nine of ten, but about one magnetic run in fifty ended in another state."}, "notes": ["A learned potential took the relaxation's first steps, and DFT finished it. No distortion of lower symmetry was looked for, except any that an order of spins or orbitals brings, so the crystal may be unstable against one.", "The values with spin–orbit coupling rest on a further run, with no atom moved. All the others leave it out. In our tests on six compounds, our DFT code and VASP differed by 0.01 eV per atom on average in the coupling's effect on the formation energy.", "The hull is built from a list of measured and predicted phases of these elements, in the same method. Most of those were relaxed by a learned potential and then loosely by DFT, which in a few left the potential's cell as it was.", "In our tests the cohesive energies of 22 transition metals missed by 0.4 eV per atom on average, and a compound carries its elements' errors in proportion.", "A label such as O1 counts that element's sites, in the structure's order.", "Our list of phases has no other structure of this formula, so none was compared."], "caution": "Some of these results are doubtful; see the notes after them.", "structure": {"cell": {"a": 10.638, "b": 5.369, "c": 5.138, "beta": 112.42}, "sites": [["La", "4i", 0.2344, 0, 0.7194], ["Pd", "2a", 0, 0, 0], ["Pt", "2d", 0, 0.5, 0.5], ["O", "4i", 0.3048, 0, 0.2145], ["O", "8j", 0.0805, 0.2487, 0.3144]], "relaxed_in": "r²SCAN", "before_relaxation": {"source": "a calculated one from the Alexandria database", "space_group": "C2/m", "cell": {"a": 10.79, "b": 5.41, "c": 5.184, "beta": 112.76}, "sites": [["La", "4i", 0.2361, 0, 0.7208], ["Pd", "2a", 0, 0, 0], ["Pt", "2d", 0, 0.5, 0.5], ["O", "4i", 0.305, 0, 0.209], ["O", "8j", 0.0832, 0.2486, 0.3175]]}}, "values": {"formation_energy_eV_per_atom": -2.191, "energy_above_hull_meV_per_atom": 58, "cohesive_energy_eV_per_atom": 5.66, "band_gap_eV": 0.97, "gap_is_direct": true, "least_direct_gap_eV": 0.97, "density_g_per_cm3": 8.27, "volume_Å3_per_atom": 13.56, "magnetic_order": "none", "formation_energy_with_spin_orbit_eV_per_atom": -2.201, "band_gap_with_spin_orbit_eV": 1.0, "least_direct_gap_with_spin_orbit_eV": 1.0, "dimensions_of_bonding": 3, "is_polar": false, "nearest_neighbours_Å": {"Pd–O": 2.02, "Pt–O": 2.02, "La–O": 2.36}, "neighbours": {"La": "8 O at 2.36 to 2.96 Å and 1 Pd at 3.32 Å [2 more O at 3.55 Å]", "Pd": "4 O at 2.02 Å and 2 La at 3.32 Å [PdO₄ square, angles 83 to 97°]", "Pt": "6 O (4 at 2.02 and 2 at 2.03 Å) [PtO₆ octahedron, angles 81 to 99°]", "O1": "1 Pt at 2.03 Å and 4 La (1 at 2.36, 2 at 2.76 and 1 at 2.96 Å)", "O2": "1 Pd at 2.02 Å, 1 Pt at 2.02 Å (Pd–O–Pt 134°) and 2 La at 2.45 and 2.49 Å"}, "shortest_distances_of_other_pairs_Å": {"La–Pt": 3.42, "La–La": 3.6, "Pd–Pt": 3.72}, "lowest_mixture_of_other_formulas": [{"formula": "La3Pt3O11", "space_group": "Pn-3", "share_of_atoms": 0.486, "formation_energy_eV_per_atom": -2.091, "structure_is_from": "the Materials Project"}, {"formula": "La2Pd2O5", "space_group": "P4_2/m", "share_of_atoms": 0.45, "formation_energy_eV_per_atom": -2.401, "structure_is_from": "the Materials Project"}, {"formula": "La2Pt2O5", "space_group": "P4_2/m", "share_of_atoms": 0.064, "formation_energy_eV_per_atom": -2.38, "structure_is_by_analogy": true}], "energy_above_that_mixture_meV_per_atom": 58}, "notes_on_the_results": {"notes": ["Through its 8 O, La shares faces with 2 La and 1 Pt, edges with 2 La, 1 Pd and 2 Pt, and corners with 4 La, 2 Pd and 1 Pt. Through its 4 O, Pd shares edges with 2 La, and corners with 4 La and 4 Pt. Through its 6 O, Pt shares faces with 2 La, edges with 4 La, and corners with 2 La and 4 Pd.", "The formation energy is relative to double hcp La, fcc Pd (ferromagnetic in r²SCAN, unlike the real metal; the moments lower that metal by about 10 meV per Pd atom), fcc Pt and O₂ molecules.", "No moments survive from a start with parallel spins.", "The band gap is direct, at Γ.", "In our tests on compounds of Rh, Ir, Pd, Pt or Au with oxygen or a halogen, so narrow a gap in r²SCAN was typically 45 to 65% narrower than HSE06's, which may itself be too wide."]}, "run_times": {"relaxation_and_ground_state": ["The learned potential PET-MAD, first guess at the structure, which DFT may not use (10 atoms): 11 s on 4 vCPUs (AMD EPYC).", "Our DFT code, r²SCAN single point, 4 runs (10 atoms): from 10 s (100 k-points) to 19 s (384 k-points) on 4 vCPUs (AMD EPYC), summing to 61 s.", "Our DFT code, r²SCAN relaxation (10 atoms, 72 k-points, 7 steps): 15 s on 4 vCPUs (AMD EPYC).", "Our DFT code, r²SCAN relaxation (10 atoms, 135 k-points, 2 steps): 8 s on 16 vCPUs (AMD EPYC).", "Our DFT code, r²SCAN single point with band energies (10 atoms, 180 k-points, bands at 242 k-points): 9 s on 16 vCPUs (AMD EPYC).", "Our DFT code, r²SCAN single point with band energies (10 atoms, 180 k-points, bands at 5 k-points): 10 s on 4 vCPUs (AMD EPYC).", "Our DFT code, r²SCAN+SOC single point with band energies (10 atoms, 100 k-points, bands at 10 k-points): 14 s on 16 vCPUs (AMD EPYC).", "Together these used 15 vCPU-minutes."]}}